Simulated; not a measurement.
{"formula": "Sr2BiF", "space_group": "Cmce", "property": "band gap", "method": {"name": "HSE06, without phonons or spin–orbit coupling, but for the values that name the coupling", "program": "dft", "known_error": "In our tests on 56 compounds of Tl, Pb or Bi, HSE06 without spin–orbit coupling missed the measured gap by 0.5 eV on average, and was usually too wide."}, "notes": ["The change that spin–orbit coupling makes to the gap is from HSE06 made self-consistent with it.", "In our tests on 16 gaps under 4 eV, HSE06 with the coupling was 0.2 eV narrower than measured on average, and it can be 1 eV narrower in an ionic crystal.", "Coordinates of k are in the reciprocal axes of the conventional cell."], "structure": {"cell": {"a": 7.237, "b": 14.183, "c": 9.511}, "sites": [["Sr", "8e", 0.25, 0.148, 0.25], ["Sr", "8f", 0, 0.1166, 0.609], ["Bi", "8f", 0, 0.1651, 0.9413], ["F", "8f", 0, 0.0569, 0.3632]], "relaxed_in": "r²SCAN+rVV10", "starting_structure": "a calculated one from the Alexandria database"}, "values": {"band_gap_eV": 0.77, "gap_type": "indirect", "valence_top_at": "zone-boundary point k = (0, 1, 0)", "conduction_bottom_at": "Γ", "least_direct_gap_eV": 1.12, "least_direct_gap_at": "Γ", "band_gap_with_spin_orbit_eV": 0.54, "least_direct_gap_with_spin_orbit_eV": 0.84}, "ground_state": {"method": "r²SCAN+rVV10", "program": "dft", "energy_above_hull_meV_per_atom": 99, "band_gap_eV": 0.72, "band_gap_with_spin_orbit_eV": 0.51, "magnetic_order": "none"}, "run_times": {"this_property": ["HSE06 single point with band energies (16 atoms, 45 k-points, bands at 2 k-points): 19 s on 32 vCPUs (AMD EPYC).", "HSE06 single point (16 atoms, 12 k-points): 17 s on 16 vCPUs (AMD EPYC).", "HSE06+SOC single point (16 atoms, 12 k-points): 77 s on 16 vCPUs (AMD EPYC).", "Together these used 35 vCPU-minutes."]}}